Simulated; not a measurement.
{"material": "amorphous SiO₂/largely crystalline HfO₂ with an oxide layer of 50% Ag and 50% V", "family": "dipole layers between amorphous silica and largely crystalline hafnia", "design": {"dopant": "Ag", "codopant": "V", "share": 50}, "added_cations_1e14_per_cm2": {"Ag": 3.63, "V": 3.63}, "method": "Learned potentials made this structure. NEP89 quenched the two films, and PET-MAD relaxed them, and then, with every mass set to 25 u, melted the middle of the stack at 5000 K, held it at 3200 K for 4.5 ps, cooled it to 1400 K in 9 ps and then to 100 K, and relaxed it. r²SCAN at 500 eV (PAW, Γ point, dipole correction) then relaxed it for up to 12 steps, towards 0.12 eV/Å. Atoms tagged 0 stayed where the potentials put them, and those tagged 2 moved as one body. The undoped stacks' and crystalline oxides' values were calculated beforehand in the DFT code, with the same PAW files. A threshold shift is the vacuum step of a blank, which is the same stack with a layer of HfO₂, less this stack's.", "check_against_measurements": "This method missed its check: for six elements, differences between mean shifts were 0.32 V off, where 0.25 was allowed and predicting no change gives 0.44. That supports a large change's direction, and not its size. The other quantities are unchecked. No measured shift was compared for Ag. No measured shift was compared for V.", "limits": "There is no silicon channel, gate metal or fixed charge, and the layer was put at the interface by hand. The potentials have no explicit long-range electrostatics. PET-MAD's energies favour large dipoles more than r²SCAN's do, so it probably exaggerates differences between layers. The slab's free faces can set its gap. The melt's height is fixed by an assumed volume for each oxide, which the added thickness mostly repeats.", "note": "This is one small glass. Its step scatters from glass to glass by 0.6 to 1.2 V, depending on the layer, so only the mean of many is a prediction. A state's shares are as the DFT code divides it among the atoms, and another division would give other shares.", "zero_of_the_shifts": "The blank only adds HfO₂ to HfO₂, which should shift nothing, yet its vacuum step lies 0.26 ± 0.05 V from that of the stack with no layer, for an unknown cause. So the zero of these shifts is unsure by about that much, and those from the blank were mostly more negative than the measured ones.", "threshold_shift_of_all_cells_V": {"mean": -0.588, "standard_error": 0.077, "cells": 123, "mean_from_the_stack_with_no_layer": -0.32}, "r2SCAN": {"vacuum_step_hafnia_less_silica_eV": -0.354, "slab_gap_eV": 1.978, "highest_filled_state_shares": {"O": 0.42, "Si": 0.0, "Hf": 0.03, "V": 0.03, "Ag": 0.52}, "lowest_empty_state_shares": {"O": 0.27, "Si": 0.0, "Hf": 0.02, "V": 0.68, "Ag": 0.03}, "threshold_shift_V": -1.139, "largest_force_left_eV_per_angstrom": 3.261, "dopants": {"Ag": {"effective_coordination_number": 3.55, "oxygen_bond_angstrom": 2.305, "share_of_its_oxygens_on_Si": 0.23, "share_of_its_oxygens_on_Hf": 0.38}, "V": {"effective_coordination_number": 3.78, "oxygen_bond_angstrom": 1.737, "share_of_its_oxygens_on_Si": 0.06, "share_of_its_oxygens_on_Hf": 0.62}}, "Si_O_Si_bridges": 47, "oxygens_on_one_Si": 2, "O_O_bonds": 0}, "HSE06_on_that_structure": {"vacuum_step_hafnia_less_silica_eV": -0.378, "slab_gap_eV": 3.134}, "structure_from_the_learned_potentials": {"cell_angstrom": [10.5, 10.5, 29.0], "elements": "O Si Si O O Si Si O O Si O O Si O O O O O Si O O O O O O O O O Si O O Si O O O Si Si O O O Si O O O Si O O Si O O Si Si Si O Si O O O O Si O O Si Si Si O Si Si O O O O Hf Hf O Hf Hf O O O Hf Hf O O O O O O O O O O Hf O O O Hf Hf Hf O O O O O O Hf O Hf O O O O O O O O O Hf Hf Hf O O O Hf O O O Hf O O Hf Hf Hf O O Hf O O Hf O O Hf O Hf V O O Ag O O V Ag O O O V Ag O O V Ag O O O", "tags": "10001011111010010011000010101010111011110000100001011100011010100010011012111211221212221212222112122111222112121122222121111112121121222211112211111111111111111111", "positions_angstrom": [[10.294, 0.068, 9.845], [2.773, 7.508, 5.954], [5.548, 6.995, 6.758], [3.584, 1.217, 7.699], [2.31, 2.616, 9.365], [3.217, 6.475, 8.464], [10.298, 5.012, 10.475], [2.879, 2.567, 11.855], [3.122, 0.373, 10.294], [4.841, 9.601, 12.718], [8.235, 2.529, 9.081], [2.497, 7.604, 7.553], [2.627, 0.936, 11.76], [8.548, 8.969, 5.796], [0.393, 4.509, 6.532], [10.217, 8.909, 11.973], [6.854, 7.806, 7.27], [10.115, 5.268, 8.895], [3.521, 1.53, 9.228], [4.409, 8.215, 11.975], [9.142, 8.653, 8.366], [6.147, 5.694, 5.996], [2.276, 0.732, 5.566], [8.913, 0.657, 7.333], [3.142, 6.83, 10.042], [10.33, 0.14, 5.188], [1.048, 0.691, 12.043], [8.212, 4.478, 7.24], [10.214, 10.445, 11.476], [4.796, 1.503, 5.416], [1.3, 4.515, 10.849], [2.027, 4.667, 6.486], [1.873, 7.565, 12.12], [8.767, 0.432, 11.955], [4.961, 2.17, 9.658], [0.05, 9.358, 8.786], [5.289, 3.761, 9.431], [3.559, 0.14, 12.814], [6.1, 10.288, 11.942], [8.053, 5.54, 18.456], [6.69, 4.342, 6.697], [7.545, 0.778, 5.072], [4.416, 7.71, 5.802], [2.776, 3.269, 6.076], [7.308, 0.608, 11.263], [5.593, 3.934, 7.839], [2.401, 5.958, 5.518], [9.656, 5.201, 7.348], [9.346, 6.672, 6.737], [7.139, 2.214, 11.462], [8.824, 0.057, 5.801], [2.604, 3.621, 10.603], [0.525, 7.751, 11.22], [0.83, 8.24, 9.699], [1.202, 10.078, 5.894], [2.55, 5.073, 7.974], [4.798, 6.534, 8.118], [10.133, 6.414, 11.245], [3.977, 4.411, 10.152], [6.364, 1.635, 5.829], [6.615, 4.328, 10.174], [6.475, 1.238, 7.412], [7.827, 3.288, 10.466], [3.366, 1.736, 6.183], [7.773, 1.135, 8.395], [0.888, 9.844, 7.484], [3.348, 7.031, 11.636], [8.456, 7.984, 7.062], [6.737, 3.186, 5.584], [9.155, 4.006, 11.024], [7.379, 0.202, 9.677], [1.851, 8.677, 5.3], [4.489, 3.754, 19.681], [4.573, 2.318, 23.502], [9.994, 2.433, 20.026], [8.264, 3.876, 19.708], [1.102, 8.777, 19.705], [2.822, 1.17, 23.926], [5.211, 3.952, 17.792], [8.087, 10.465, 14.892], [2.82, 10.236, 22.398], [6.325, 10.234, 22.397], [2.411, 2.694, 18.815], [4.572, 3.571, 21.92], [3.614, 5.662, 12.485], [6.325, 8.861, 23.867], [9.823, 8.86, 23.878], [8.084, 8.823, 21.915], [2.763, 10.143, 20.279], [2.82, 6.422, 23.927], [6.374, 9.962, 20.318], [4.573, 0.846, 22.111], [9.82, 4.98, 22.403], [8.072, 6.099, 22.107], [6.324, 1.169, 23.925], [3.354, 6.207, 15.132], [8.077, 8.626, 19.829], [4.572, 7.569, 23.499], [5.99, 3.483, 16.051], [1.064, 8.823, 21.915], [8.075, 3.573, 21.918], [6.684, 8.095, 16.723], [9.99, 0.857, 16.783], [6.314, 4.482, 20.247], [1.072, 0.85, 22.11], [2.819, 4.982, 22.405], [4.571, 6.096, 22.112], [1.008, 3.906, 19.685], [4.54, 6.758, 18.325], [6.324, 3.611, 23.873], [4.727, 1.762, 19.445], [8.075, 0.85, 22.106], [9.732, 10.0, 20.301], [7.858, 2.664, 15.666], [1.071, 3.571, 21.923], [2.818, 8.862, 23.866], [6.322, 6.421, 23.925], [8.075, 2.316, 23.5], [6.322, 4.983, 22.402], [6.345, 6.377, 17.631], [4.574, 8.821, 21.915], [6.56, 5.283, 15.953], [2.655, 7.643, 19.899], [6.228, 0.646, 18.674], [4.557, 9.813, 18.356], [9.946, 3.971, 18.057], [9.824, 5.003, 20.366], [8.074, 7.569, 23.498], [9.804, 7.613, 19.238], [9.818, 3.608, 23.876], [9.525, 0.942, 18.858], [3.003, 0.796, 18.659], [1.069, 7.57, 23.499], [6.507, 7.478, 19.585], [9.819, 6.417, 23.927], [9.823, 10.231, 22.4], [9.822, 1.166, 23.928], [1.07, 6.097, 22.111], [4.534, 8.299, 19.718], [9.932, 6.479, 16.623], [10.066, 1.918, 14.286], [6.444, 9.737, 15.733], [2.822, 3.611, 23.878], [1.072, 2.316, 23.505], [3.351, 4.889, 14.129], [1.103, 5.667, 18.525], [0.741, 9.583, 15.111], [2.644, 6.572, 17.236], [0.961, 0.218, 18.653], [1.833, 4.189, 14.327], [9.914, 5.965, 18.143], [1.659, 7.639, 14.674], [1.38, 8.625, 17.512], [7.68, 2.093, 18.85], [4.531, 3.69, 14.681], [1.049, 10.084, 16.649], [0.34, 4.045, 15.996], [5.919, 0.942, 16.655], [5.264, 9.328, 14.24], [8.972, 1.398, 15.36], [1.943, 1.894, 14.77], [2.511, 0.539, 16.589], [8.005, 10.026, 18.325], [2.858, 4.724, 20.319]]}, "structure_after_r2SCAN": {"cell_angstrom": [10.5, 10.5, 29.0], "elements": "O Si Si O O Si Si O O Si O O Si O O O O O Si O O O O O O O O O Si O O Si O O O Si Si O O O Si O O O Si O O Si O O Si Si Si O Si O O O O Si O O Si Si Si O Si Si O O O O Hf Hf O Hf Hf O O O Hf Hf O O O O O O O O O O Hf O O O Hf Hf Hf O O O O O O Hf O Hf O O O O O O O O O Hf Hf Hf O O O Hf O O O Hf O O Hf Hf Hf O O Hf O O Hf O O Hf O Hf V O O Ag O O V Ag O O O V Ag O O V Ag O O O", "tags": "10001011111010010011000010101010111011110000100001011100011010100010011012111211221212221212222112122111222112121122222121111112121121222211112211111111111111111111", "positions_angstrom": [[10.26, 0.07, 9.827], [2.773, 7.508, 5.954], [5.548, 6.995, 6.758], [3.584, 1.217, 7.699], [2.316, 2.655, 9.338], [3.217, 6.475, 8.464], [10.301, 5.041, 10.478], [2.858, 2.602, 11.82], [3.104, 0.398, 10.266], [4.829, 9.732, 12.789], [8.243, 2.531, 9.075], [2.497, 7.604, 7.553], [2.606, 0.966, 11.726], [8.548, 8.969, 5.796], [0.393, 4.509, 6.532], [10.255, 8.938, 11.994], [6.854, 7.806, 7.27], [10.115, 5.268, 8.895], [3.52, 1.558, 9.221], [4.407, 8.346, 12.032], [9.142, 8.653, 8.366], [6.147, 5.694, 5.996], [2.276, 0.732, 5.566], [8.913, 0.657, 7.333], [3.179, 6.919, 10.021], [10.33, 0.14, 5.188], [1.023, 0.745, 11.964], [8.212, 4.478, 7.24], [10.191, 10.46, 11.463], [4.796, 1.503, 5.416], [1.312, 4.563, 10.83], [2.027, 4.667, 6.486], [1.894, 7.6, 12.115], [8.731, 0.385, 11.941], [4.955, 2.197, 9.666], [0.05, 9.358, 8.786], [5.294, 3.785, 9.433], [3.518, 0.222, 12.813], [6.053, 10.376, 11.932], [8.453, 6.393, 18.277], [6.69, 4.342, 6.697], [7.545, 0.778, 5.072], [4.416, 7.71, 5.802], [2.776, 3.269, 6.076], [7.287, 0.634, 11.258], [5.593, 3.934, 7.839], [2.401, 5.958, 5.518], [9.656, 5.201, 7.348], [9.346, 6.672, 6.737], [7.164, 2.242, 11.458], [8.824, 0.057, 5.801], [2.606, 3.662, 10.575], [0.548, 7.778, 11.229], [0.837, 8.256, 9.7], [1.202, 10.078, 5.894], [2.55, 5.073, 7.974], [4.798, 6.534, 8.118], [10.146, 6.448, 11.238], [3.976, 4.452, 10.123], [6.364, 1.635, 5.829], [6.63, 4.343, 10.155], [6.475, 1.238, 7.412], [7.844, 3.306, 10.456], [3.366, 1.736, 6.183], [7.773, 1.135, 8.395], [0.888, 9.844, 7.484], [3.386, 7.161, 11.614], [8.456, 7.984, 7.062], [6.737, 3.186, 5.584], [9.167, 4.028, 11.019], [7.357, 0.213, 9.67], [1.851, 8.677, 5.3], [4.852, 4.605, 19.535], [4.942, 3.197, 23.301], [10.362, 3.266, 19.827], [8.651, 4.726, 19.531], [1.485, 9.629, 19.518], [3.191, 2.049, 23.726], [5.616, 4.876, 17.654], [7.87, 11.14, 15.03], [3.189, 11.115, 22.198], [6.694, 11.113, 22.196], [2.742, 3.524, 18.571], [4.941, 4.45, 21.72], [3.75, 5.79, 12.391], [6.694, 9.74, 23.666], [10.192, 9.739, 23.678], [8.452, 9.702, 21.715], [3.213, 10.994, 20.007], [3.189, 7.301, 23.727], [6.686, 10.825, 20.119], [4.942, 1.726, 21.911], [10.189, 5.859, 22.202], [8.441, 6.978, 21.907], [6.692, 2.048, 23.724], [3.323, 6.716, 14.909], [8.412, 9.486, 19.628], [4.941, 8.448, 23.298], [6.345, 4.226, 15.921], [1.433, 9.702, 21.715], [8.444, 4.452, 21.718], [7.035, 8.788, 16.674], [10.32, 1.544, 16.536], [6.686, 5.358, 20.05], [1.44, 1.729, 21.909], [3.188, 5.861, 22.205], [4.94, 6.975, 21.912], [1.372, 4.739, 19.498], [4.881, 7.589, 18.219], [6.693, 4.49, 23.673], [5.064, 2.625, 19.272], [8.444, 1.729, 21.906], [10.096, 10.859, 20.096], [8.208, 3.377, 15.565], [1.44, 4.45, 21.722], [3.187, 9.741, 23.666], [6.691, 7.3, 23.725], [8.444, 3.196, 23.3], [6.691, 5.862, 22.202], [6.656, 7.036, 17.516], [4.942, 9.7, 21.715], [6.91, 6.046, 15.779], [3.024, 8.506, 19.756], [6.618, 1.573, 18.522], [5.038, 10.593, 17.999], [10.284, 4.811, 17.888], [10.209, 5.868, 20.163], [8.443, 8.448, 23.298], [10.151, 8.469, 19.046], [10.187, 4.488, 23.676], [9.916, 1.774, 18.638], [3.379, 1.663, 18.383], [1.438, 8.449, 23.299], [6.86, 8.313, 19.464], [10.188, 7.296, 23.727], [10.192, 11.11, 22.2], [10.191, 2.045, 23.727], [1.439, 6.976, 21.911], [4.91, 9.166, 19.535], [10.305, 7.358, 16.426], [9.856, 2.019, 13.73], [6.241, 10.366, 15.89], [3.191, 4.49, 23.677], [1.44, 3.195, 23.304], [3.475, 5.3, 14.092], [1.447, 6.489, 18.313], [1.103, 10.274, 14.934], [3.079, 7.304, 17.059], [1.346, 1.061, 18.443], [1.991, 4.489, 14.277], [10.274, 6.856, 17.967], [1.29, 7.955, 14.777], [1.745, 9.406, 17.371], [8.062, 2.976, 18.64], [4.792, 4.295, 14.662], [1.401, 10.83, 16.456], [0.736, 4.625, 16.001], [6.082, 1.889, 16.581], [5.297, 9.632, 14.305], [9.042, 1.916, 15.218], [1.68, 2.272, 14.312], [2.856, 1.283, 16.365], [8.34, 10.906, 18.159], [3.209, 5.567, 20.115]]}, "run_times": ["melt and quench of 2 cells with the learned potential PET-MAD, 64 runs (164 atoms): 2,254 to 5,257 s each on 4 vCPUs (AMD EPYC, Intel Xeon).", "r²SCAN relaxation, 126 runs (164 atoms): 85 to 1,202 s each on 16 vCPUs (AMD EPYC, Intel Xeon).", "HSE06 single point, 4 runs (164 atoms): 884 to 1,703 s each on 16 vCPUs (Intel Xeon)."]}